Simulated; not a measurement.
{"molecule": "GaMe2(nBu)", "what": "The cross section and rate for the ionisation of butyldimethylgallium by electrons, with its polarisability, in the gas", "formula": "C6H15Ga", "ligands": {"Me": "methyl", "nBu": "butyl"}, "about": "Each species is calculated as one molecule in vacuum, in its lowest form found. Molecules are chosen to fill series, and some have never been made.", "series": ["The ions of MMe2(nBu), in the gas", "The ions of GaMe2X, in the gas"], "method": {"structure": "The lowest form found of the neutral, a singlet, from starts that the learned potential OrbMol-v2 proposed. It was relaxed in ωB97X-D3(BJ), in PySCF.", "cross_section": "The binary-encounter-Bethe (BEB) model of Kim and Rudd (Phys. Rev. A 50, 3954), a formula with no fitted constant, on the binding and kinetic energies of Hartree–Fock orbitals from PySCF 2.15.1. Those are in def2-TZVP. The level with the largest share (100%) of the orbital that ωB97X-D3(BJ)'s ion lacks is moved to ωB97M-V's vertical ionisation energy, as is any that lies above that, and the others keep Hartree–Fock's energies, which are often too deep. The rates depend strongly on those levels, so they're rougher than the peak. It's the total over all the ions that a collision gives, but leaves out excitation followed by autoionisation. Orbitals of like energies are listed together. Atoms beyond Ne have that basis uncontracted, and SBKJC core potentials, after Huo and Kim (Chem. Phys. Lett. 319, 576). Ionisation from those cores is left out.", "on_G₀W₀'s_levels": "The same sum, on ωB97X-D3(BJ)'s orbitals in that basis, with their binding energies from PySCF's G₀W₀ (density-fitted, by analytic continuation), and with no level moved. Each estimates a band of the photoelectron spectrum, without spin–orbit coupling, though beyond about 20 eV a real band often breaks up into satellites. Levels that DFT puts deeper than 40 eV only keep DFT's energies, and are marked so. A level's make-up is Löwdin's, in the free atoms' orbitals.", "dipole_and_polarisability": "ωB97M-V without its VV10 term, in PySCF, with all electrons in x2c-TZVPPall and diffuse functions. The polarisability is the electronic part alone, from the dipole in small static fields."}, "checks_against_measurements": ["On 13 measured peak cross sections of main-group molecules (etchants, CO2 and halides of Si, Ga, Ge and Sn), BEB on Hartree–Fock's levels is off by a mean of 1.54 Å² (20.6%), and it misses the limits that were set beforehand (20% in values, 50% in their differences, and 85% of those with the right sign). Its mean signed error is -9.8%, and its largest is 3.71 Å². Its differences between related molecules are 38% off, and 10 of the 11 that are clearly not zero have the right sign. On those 13, BEB on G₀W₀'s levels is off by 22.7%, and misses the limits too. On 7 more (alcohols, oxides of nitrogen and C2H2), which are too few to judge, the two are off by 12.5% and 20.6%, or 16.1% and 19.5% with a rough value for SiMe4.", "The rates, and the cross sections away from the peak, aren't checked.", "On 240 measured photoelectron bands up to 20 eV, of 50 small closed-shell molecules with no metal (matched in order), G₀W₀ is off by a mean of 0.24 eV (1.6%) and at most 1.0 eV, which passes the limit of 3% that was set beforehand. On 58 measured first bands of closed shells, many with heavy atoms, G₀W₀ is off by a mean of 0.15 eV (1.3%) and at most 0.5 eV, which passes the limit of 3% that was set beforehand. Radicals' aren't checked.", "On 16 measured polarisabilities (of hydrides, halides, three metallocenes and OsO4), ωB97M-V is off by a mean of 0.31 Å³ (3.6%), which passes the limit of 6% that was set beforehand, as do its trends. It had no case like this one, so this counts as unchecked."], "vertical_ionisation_energy_eV": {"ωB97M-V": 8.93, "PBE0-D3(BJ)": 8.69, "r²SCAN-D4": 8.53, "B2GP-PLYP-D3(BJ)": 8.89, "CCSD(T)": 9.03}, "Hartree–Fock_orbitals_[binding_eV,kinetic_eV,electrons]": [[9.8, 35.7, 2, "moved to the ionisation energy"], [10.2, 35.0, 2], [12.5, 31.8, 4], [13.0, 32.5, 2], [13.8, 28.9, 2], [14.2, 26.8, 6], [14.6, 25.3, 4], [15.0, 27.2, 2], [15.6, 26.4, 2], [17.0, 24.2, 4], [20.9, 33.6, 2], [23.5, 35.9, 2], [24.6, 36.8, 4], [26.3, 38.5, 2], [29.1, 38.4, 2], [30.9, 346.7, 10], [122.1, 166.8, 6], [178.0, 88.6, 2], [305.0, 435.9, 12]], "BEB_cross_section_Å²": {"10 eV": 0.173, "12 eV": 0.72, "15 eV": 2.29, "20 eV": 6.76, "30 eV": 13.2, "50 eV": 18.6, "70 eV": 19.7, "100 eV": 19.2, "200 eV": 15.3, "500 eV": 9.11, "1000 eV": 5.59}, "its_peak": {"eV": 74, "Å²": 19.7}, "BEB_rate_coefficient_for_Maxwellian_electrons_m³_per_s": {"kT = 2 eV": {"value": 4.4e-16, "with_the_methods'_highest_and_lowest_ionisation_energies": [4.2e-16, 5.1e-16]}, "kT = 3 eV": {"value": 3.6e-15, "with_the_methods'_highest_and_lowest_ionisation_energies": [3.5e-15, 3.9e-15]}, "kT = 5 eV": {"value": 2.4e-14, "with_the_methods'_highest_and_lowest_ionisation_energies": [2.4e-14, 2.5e-14]}, "kT = 10 eV": {"value": 1.3e-13, "with_the_methods'_highest_and_lowest_ionisation_energies": [1.3e-13, 1.3e-13]}}, "on_G₀W₀'s_levels": {"G₀W₀_levels_[binding_eV,kinetic_eV,electrons,make-up]": [[9.2, 38.0, 2, "69% C 2p"], [9.6, 37.7, 2, "73% C 2p"], [11.7, 32.5, 4, "62% C 2p, 36% H 1s"], [12.2, 34.0, 2, "71% C 2p, 22% H 1s"], [13.0, 29.4, 2, "61% C 2p, 35% H 1s"], [13.4, 28.4, 4, "60% C 2p, 35% H 1s"], [13.7, 26.5, 6, "59% C 2p, 36% H 1s"], [13.9, 28.0, 2, "66% C 2p"], [14.6, 27.1, 2, "67% C 2p, 28% H 1s"], [15.8, 24.9, 4, "68% C 2p, 25% H 1s"], [18.8, 35.3, 2, "35% H 1s, 31% C 2p"], [20.8, 40.1, 2, "41% C 2s, 30% H 1s"], [21.4, 51.0, 2, "47% C 2s, 37% H 1s"], [21.8, 45.0, 2, "47% C 2s, 36% H 1s"], [23.0, 57.1, 2, "51% C 2s, 25% H 1s"], [25.1, 338.3, 10, "95% Ga 3d"], [25.3, 43.2, 2, "62% C 2s, 23% H 1s"], [104.3, 165.6, 6, "100% Ga 3p", "DFT's"], [155.1, 87.9, 2, "99% Ga 3s", "DFT's"], [279.1, 435.5, 12, "99% C 1s", "DFT's"]], "BEB_cross_section_Å²": {"10 eV": 0.172, "12 eV": 0.788, "15 eV": 3.06, "20 eV": 8.1, "30 eV": 15.2, "50 eV": 20.8, "70 eV": 21.9, "100 eV": 21.2, "200 eV": 16.8, "500 eV": 10.0, "1000 eV": 6.15}, "its_peak": {"eV": 72, "Å²": 21.9}, "BEB_rate_coefficient_for_Maxwellian_electrons_m³_per_s": {"kT = 2 eV": 5.2e-16, "kT = 3 eV": 4.3e-15, "kT = 5 eV": 2.9e-14, "kT = 10 eV": 1.5e-13}, "agreement": "Its first level, at 9.16 eV, is 2% above ωB97M-V's vertical ionisation energy. Its peak is 11% above that on Hartree–Fock's levels, and its rate at kT = 3 eV is 21% above theirs."}, "in_ωB97M-V": {"dipole_moment_D": 0.63, "mean_polarisability_Å³": 15.5}, "atoms_in_ωB97X-D3(BJ)_Å": "Ga 0.000 0.000 0.000; C 1.613 0.065 1.138; H 1.371 -0.328 2.141; H 2.421 -0.566 0.735; H 1.998 1.088 1.270; C -0.534 -1.723 -0.806; H -0.880 -2.415 -0.019; H 0.322 -2.210 -1.302; H -1.347 -1.619 -1.540; C 0.824 1.216 -2.570; C -0.305 2.249 -2.556; C -1.515 1.846 -1.704; C -1.170 1.579 -0.232; H 1.600 1.472 -3.308; H 1.356 1.163 -1.601; H 0.449 0.210 -2.825; H -0.639 2.426 -3.593; H 0.093 3.213 -2.193; H -1.973 0.943 -2.148; H -2.277 2.642 -1.788; H -2.101 1.393 0.334; H -0.709 2.475 0.220", "run_times": ["ωB97X-D3(BJ) relaxations of a neutral species, with its vibrations, and its single points in four functionals and with spin–orbit coupling, and its ions at that structure, its Hartree–Fock orbitals and its dipole in small fields, in PySCF (22 atoms): 814 s on 8 vCPUs (AMD EPYC).", "ωB97X-D3(BJ) single points of a neutral and its cation, with the neutral's Hartree–Fock orbitals and G0W0 levels, in PySCF (22 atoms): 300 s on 8 vCPUs (AMD EPYC)."]}